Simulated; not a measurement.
{"formula": "Ta3NbCo2", "space_group": "Fmm2", "property": "plasma frequency and Fermi velocity", "method": {"name": "r²SCAN", "program": "The DFT code and BoltzTraP2 26.3.1", "known_error": "In our tests on 28 metals, its plasma frequencies missed the measured ones by 13% in the median and were mostly too high, most of all in the magnets Fe and FeSn, at 1.7 and 2.6 times the measured."}, "notes": ["BoltzTraP2 interpolated the bands from 911 irreducible k-points. The sums over the Fermi surface are at 300 K, without spin–orbit coupling. The plasma frequency is Drude's, unscreened. All electrons are taken to have one mean free path λ, which isn't calculated. Correlations that make electrons heavier are left out.", "The remaining notes are on the crystal's structure and ground state.", "r²SCAN puts the magnetic metals Cr, Fe and Co too low in energy beside many of their compounds, so one that has been made can seem unstable, most of all where that element is among its competing phases."], "values": {"plasma_frequency_eV": 3.54, "rms_fermi_velocity_1e5_m_per_s": 3.06, "resistivity_times_mean_free_path_1e-16_ohm_m2": 13.0, "lowest_plasma_frequency_eV": 3.48, "highest_plasma_frequency_eV": 3.64, "resistivity_times_mean_free_path_along_best_axis_1e-16_ohm_m2": 12.4, "resistivity_times_mean_free_path_along_worst_axis_1e-16_ohm_m2": 14.0}, "structure": {"cell": {"a": 4.975, "b": 8.653, "c": 8.54}, "sites": [["Ta", "4a", 0, 0, 0], ["Ta", "8c", 0, 0.161, 0.3394], ["Nb", "4a", 0, 0, 0.6785], ["Co", "8b", 0.25, 0.25, 0.089]], "relaxed_in": "r²SCAN", "starting_structure": "a calculated one, made by putting other elements into a structure from the Materials Project or the Crystallography Open Database and relaxing it with the learned potential PET-OMat"}, "ground_state": {"method": "r²SCAN", "program": "dft", "energy_above_hull_meV_per_atom": 1, "magnetic_order": "none"}, "notes_on_the_results": {"notes": ["The plasma frequency is 3.64 eV along c, 3.49 along a and 3.48 along b, with a root mean square of 3.54. On their own k-mesh, these sums have 0.78 states per eV and atom at the Fermi level.", "The resistivity times λ is 12.4 × 10⁻¹⁶ Ω m² along c, 12.5 along a and 14.0 along b, with a harmonic mean of 13.0."]}, "run_times": {"this_property": ["r²SCAN single point with band energies, 3 runs (6 atoms, 8×8×8 k-mesh): from 27 s (bands at 136 k-points) to 43 s (bands at 320 k-points) on 4 vCPUs (AMD EPYC), summing to 1.7 min.", "r²SCAN single point with band energies, 2 runs (6 atoms, 8×8×8 k-mesh): 12 s (bands at 343 k-points) and 22 s (bands at 911 k-points) on 16 vCPUs (AMD EPYC).", "BoltzTraP2, band interpolation and Boltzmann transport, 3 runs (6 atoms, 5 bands): from 4 s (136 irreducible k-points) to 6 s (911 irreducible k-points) on 4 vCPUs (AMD EPYC), summing to 14 s.", "Together these used 17 vCPU-minutes."]}}